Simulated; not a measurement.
{"material": "amorphous Al₆₇B₃₃ oxide", "family": "silicate glasses and oxynitrides", "design": {"base": "Al", "second": "B", "second_percent": 33, "third": null, "third_percent": 0, "fourth": null, "fourth_percent": 0, "nitrogen": 0}, "nominal_atomic_percent": {"Al": 26.8, "B": 13.2, "O": 60.0}, "method": "One cell of this glass, which learned potentials quenched from the melt and DFT then relaxed. One cell's values scatter about the glass's. Springs kept the hot anions from pairing. So fast a quench leaves more disorder than a real glass has, and the composition may really crystallise or unmix. VASP then calculated the cells in r²SCAN+rVV10 at one k-point, without spin. A cell counts as relaxed if no force is over 0.15 eV/Å. A learned potential proposes how the ions follow a strain or a field, and directions in which it slides are pinned. That can leave one cell's modulus a fifth too high. The moduli are Voigt's averages, an upper bound. Neighbours are counted within 1.32 times the cation's usual distance to its three nearest anions, and their means are over the cations. The mean bond length averages each kind of bond's median. The formation energy is from the elements' crystals and molecules, whose runs had their own cutoff and k-meshes, with no correction. The electrons' responses are plain r²SCAN's. The spectrum is of independent electrons on a finer mesh, with the empty bands raised by HSE06's shift. Tauc's line is fitted where α is 30,000 to 200,000 per cm, and no gap is given where it ends well below the cells' lowest transitions. The index is at 633 nm, from ε∞ in a finite field, with that spectrum's dispersion.", "check_against_measurements": {"summary": "Against measurements on dense films and bulk glasses of oxides and oxynitrides, this method's mean error, and its root-mean-square error in a change, were: density 1% low and 5% (45 cases); Young's modulus 18% low and 21% (29 cases); index 1% high and 3% (34 cases); dielectric constant κ 3% low and 37% (76 cases); Tauc gap 13% low and 23% (31 cases, and 1 with no value). Over amorphous materials of all sorts, they were 1% high and 2% for 50 bond lengths, and 1% high and 13% for 53 coordination numbers. No formation energy or thermal conductivity was compared.", "properties": {"density": {"bar": "met", "least_change_taken_as_resolved": "12%"}, "Young's modulus": {"bar": "missed, with an error in a change of 21% (23% among films), against a bar of 11% and 64% for predicting no change", "least_change_taken_as_resolved": "26%"}, "refractive index": {"bar": "missed, with an error in a change of 4.1% among films, against a bar of 3.5% and 19% for predicting no change", "least_change_taken_as_resolved": "7%"}, "dielectric constant κ": {"bar": "missed, with an error in a change of 37% (45% among films), against a bar of 15% and 90% for predicting no change", "least_change_taken_as_resolved": "57%"}, "Tauc gap": {"bar": "missed, with an error in a change of 23%, against a bar of 9% and 39% for predicting no change", "least_change_taken_as_resolved": "26%"}, "mean bond length": {"bar": "missed, with an error in a change of 2.7% among films, against a bar of 2% and 22% for predicting no change", "least_change_taken_as_resolved": "4%"}, "mean coordination number": {"bar": "missed, with an error in a change of 13% (15% among films), against a bar of 10% and 69% for predicting no change", "least_change_taken_as_resolved": "17%"}}}, "atoms_in_the_cell": {"Al": 26, "B": 14, "O": 60}, "density_g_per_cm3": 2.867, "youngs_modulus_gpa": 122.899, "mean_coordination": 4.125, "mean_bond_length_angstrom": 1.705, "formation_energy_ev_per_atom": -2.969, "static_dielectric_constant": 7.245, "refractive_index": 1.634, "tauc_gap_ev": 6.311, "bulk_modulus_gpa": 82.793, "shear_modulus_gpa": 49.058, "electronic_dielectric_constant": 2.635, "hse06_gap_between_levels_at_gamma_ev": 6.092, "failures": [], "structure_from_the_learned_potential": {"cubic_cell_side_angstrom": 10.172, "positions_angstrom": {"Al": [[0.111, 8.543, 0.106], [0.172, 3.176, 6.877], [1.599, 7.886, 3.63], [3.908, 4.096, 10.004], [1.072, 8.286, 7.205], [4.553, 8.992, 2.599], [9.722, 4.026, 9.916], [4.922, 0.774, 0.215], [2.019, 5.138, 8.219], [0.126, 5.528, 5.473], [7.584, 5.69, 3.042], [7.187, 1.701, 6.917], [4.605, 1.707, 5.302], [4.102, 7.779, 7.525], [0.865, 2.772, 3.736], [3.086, 6.262, 1.226], [2.981, 1.626, 1.644], [5.845, 9.089, 5.808], [7.817, 9.579, 0.778], [0.421, 5.519, 2.477], [6.73, 5.774, 8.989], [9.269, 0.544, 8.266], [1.488, 0.697, 6.13], [2.7, 5.622, 5.56], [6.913, 3.142, 4.055], [3.927, 3.909, 3.222]], "B": [[7.67, 4.432, 5.928], [2.961, 2.743, 7.418], [2.683, 9.233, 9.468], [7.348, 3.759, 0.88], [6.843, 8.85, 3.137], [9.375, 6.971, 8.027], [6.16, 3.022, 9.277], [0.292, 1.842, 1.018], [8.689, 1.513, 2.711], [6.406, 6.526, 6.715], [5.657, 6.902, 1.406], [3.123, 9.249, 5.124], [6.49, 9.754, 8.413], [9.176, 8.077, 2.767]], "O": [[3.225, 0.545, 5.234], [2.881, 6.393, 7.15], [9.917, 6.949, 6.709], [9.165, 6.48, 2.969], [5.567, 4.288, 9.241], [5.163, 2.734, 3.861], [1.813, 8.861, 0.276], [9.191, 9.828, 9.749], [1.757, 9.036, 5.634], [3.038, 3.67, 8.449], [9.113, 4.371, 6.108], [7.991, 4.559, 10.092], [0.441, 4.65, 1.044], [6.136, 2.144, 8.299], [6.01, 0.754, 5.823], [2.626, 8.588, 8.205], [7.607, 0.013, 7.703], [1.467, 4.537, 6.314], [4.326, 7.518, 1.54], [0.365, 9.952, 7.328], [4.108, 8.503, 5.861], [3.922, 4.696, 1.611], [0.249, 7.539, 8.791], [0.396, 4.452, 3.871], [8.983, 8.206, 1.298], [6.115, 6.656, 0.196], [8.16, 1.977, 3.837], [5.485, 6.629, 7.774], [3.913, 2.752, 6.485], [6.425, 8.968, 1.824], [6.673, 2.672, 0.373], [3.787, 5.118, 4.396], [1.412, 6.609, 4.822], [6.17, 6.516, 2.594], [0.178, 8.68, 3.174], [7.037, 3.116, 5.888], [0.612, 1.988, 5.258], [5.521, 9.131, 7.732], [3.118, 8.795, 3.694], [0.373, 4.371, 8.43], [1.798, 1.995, 7.39], [6.418, 10.058, 9.783], [8.984, 2.076, 7.453], [8.053, 8.522, 3.555], [6.678, 7.503, 5.864], [5.768, 9.111, 3.962], [2.554, 2.691, 3.03], [10.035, 1.988, 2.414], [7.368, 4.852, 4.531], [8.203, 6.733, 8.567], [1.493, 1.311, 0.867], [8.118, 0.74, 1.825], [3.679, 10.105, 9.563], [7.384, 4.054, 2.208], [7.016, 5.287, 6.884], [4.259, 0.403, 1.89], [9.674, 2.282, 0.022], [1.756, 6.674, 2.264], [2.873, 5.674, 9.759], [4.06, 2.379, 0.416]]}}, "structure_relaxed_by_dft": {"cubic_cell_side_angstrom": 10.164, "positions_angstrom": {"Al": [[0.115, 8.528, 0.108], [0.177, 3.162, 6.874], [1.603, 7.893, 3.649], [3.894, 4.108, 9.994], [1.092, 8.254, 7.193], [4.552, 8.998, 2.591], [9.705, 4.035, 9.911], [4.931, 0.792, 0.217], [2.001, 5.147, 8.224], [0.124, 5.515, 5.463], [7.591, 5.679, 3.045], [7.179, 1.692, 6.916], [4.6, 1.71, 5.301], [4.094, 7.779, 7.519], [0.867, 2.769, 3.733], [3.085, 6.276, 1.229], [2.98, 1.633, 1.639], [5.842, 9.074, 5.8], [7.815, 9.57, 0.77], [0.429, 5.525, 2.479], [6.714, 5.766, 8.97], [9.259, 0.51, 8.231], [1.483, 0.685, 6.121], [2.701, 5.611, 5.566], [6.912, 3.135, 4.047], [3.931, 3.916, 3.222]], "B": [[7.665, 4.417, 5.928], [2.955, 2.739, 7.422], [2.688, 9.248, 9.459], [7.338, 3.746, 0.889], [6.843, 8.849, 3.141], [9.365, 6.954, 8.017], [6.145, 3.021, 9.271], [0.288, 1.849, 1.022], [8.682, 1.499, 2.716], [6.392, 6.509, 6.702], [5.665, 6.914, 1.385], [3.126, 9.243, 5.111], [6.48, 9.73, 8.407], [9.176, 8.08, 2.773]], "O": [[3.218, 0.551, 5.234], [2.842, 6.411, 7.15], [9.917, 6.929, 6.698], [9.168, 6.481, 2.982], [5.555, 4.289, 9.23], [5.159, 2.732, 3.861], [1.814, 8.865, 0.272], [9.186, 9.809, 9.726], [1.754, 9.013, 5.609], [3.021, 3.679, 8.448], [9.11, 4.357, 6.11], [7.972, 4.548, 10.08], [0.438, 4.652, 1.048], [6.135, 2.131, 8.301], [5.993, 0.745, 5.828], [2.628, 8.603, 8.192], [7.595, 10.159, 7.683], [1.469, 4.522, 6.309], [4.327, 7.523, 1.541], [0.372, 9.921, 7.309], [4.108, 8.496, 5.853], [3.917, 4.707, 1.614], [0.256, 7.512, 8.789], [0.395, 4.447, 3.867], [8.978, 8.198, 1.301], [6.094, 6.675, 0.161], [8.141, 1.949, 3.845], [5.452, 6.609, 7.75], [3.914, 2.745, 6.491], [6.426, 8.959, 1.823], [6.645, 2.667, 0.386], [3.802, 5.113, 4.412], [1.418, 6.59, 4.813], [6.196, 6.507, 2.561], [0.189, 8.69, 3.173], [7.034, 3.099, 5.885], [0.611, 1.983, 5.255], [5.509, 9.106, 7.729], [3.123, 8.795, 3.681], [0.365, 4.371, 8.426], [1.789, 1.986, 7.388], [6.414, 10.045, 9.775], [8.978, 2.055, 7.444], [8.054, 8.526, 3.565], [6.679, 7.493, 5.86], [5.762, 9.11, 3.963], [2.555, 2.701, 3.03], [10.027, 1.989, 2.424], [7.365, 4.843, 4.531], [8.184, 6.737, 8.549], [1.491, 1.316, 0.868], [8.126, 0.735, 1.811], [3.685, 10.121, 9.553], [7.39, 4.037, 2.218], [7.004, 5.269, 6.888], [4.265, 0.42, 1.888], [9.653, 2.3, 0.035], [1.758, 6.682, 2.271], [2.862, 5.687, 9.754], [4.051, 2.392, 0.413]]}}, "run_times": ["melt and quench on the learned potential PET-MAD-S 1.6 (with VASP's single points, to correct its pressure), 6 runs (100 atoms): 5,980 to 6,864 s each on 4 vCPUs (AMD EPYC).", "r²SCAN+rVV10 relaxation in VASP, 6 runs (100 atoms): 182 to 390 s each on 16 vCPUs (AMD EPYC, Intel Xeon).", "r²SCAN response to a field in VASP, 4 runs (100 atoms): 573 to 1,222 s each on 16 vCPUs (AMD EPYC, Intel Xeon).", "r²SCAN+rVV10 force constants in VASP, 4 runs (100 atoms): 422 to 550 s each on 16 vCPUs (AMD EPYC).", "r²SCAN+rVV10 elastic constants in VASP, 6 runs (100 atoms): 522 to 1,308 s each on 16 vCPUs (AMD EPYC, Intel Xeon).", "HSE06 levels in VASP, 4 runs (100 atoms): 81 to 898 s each on 16 vCPUs (AMD EPYC, Intel Xeon).", "r²SCAN optical spectrum in VASP, 4 runs (100 atoms): 293 to 679 s each on 16 vCPUs (AMD EPYC)."]}